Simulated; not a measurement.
{"material": "Al(111) on MoO₂(010) (tugarinovite structure)", "family": "metal films on ceramics with which they would react", "design": {"metal": "Al(111)", "substrate": "MoO2(010)"}, "interface": "Al(111) on MoO₂(010) (tugarinovite structure)", "metal_structure": "fcc", "model": "A clean film on a clean face, at 0 K. It is strained to a common cell with at least six of its atoms to a layer, and never to a smaller one or a multiple of that, even where the two lattices match, so it usually meets the face at many different sites. The work of adhesion is the work to part them, or twice the metal's surface energy if that is less. The contact angle follows from it by the Young–Dupré equation.", "method": "r²SCAN+rVV10 with PAW at 450 eV, in the DFT code. The learned potential PET-MAD searched for the face's reconstruction and the film's placing, and DFT relaxed the lowest that it found, with the ceramic's lower half held and the film's outer layers rigid. There is no dipole correction. Each material's crystal and surface energy, and an insulator's band edges, were calculated once beforehand, and aren't among this design's timed runs.", "check_against_measurements": {"summary": "This method failed its check. On 45 pairs that would react, changes in the work of adhesion were 1.3 J/m² from those of liquid drops, mostly read at second hand, where 0.45 was allowed and predicting none gives 0.94. Under half of the large changes had the right sign. The drops' works were divided by 0.78, for temperature. A real drop lies on the products of its reaction, while this film lies on the unreacted crystal. The angle was not scored, and the height and any barrier are unchecked.", "properties": {}}, "known_limit": "The work to part is the strained film's, while the metal's surface energy is the unstrained one. The contact angle, the cap on the work of adhesion and any interface energy therefore mix the two, and may be biased where the strain changes the film's area by over 5%, as it does in this cell. The size of that bias wasn't calculated. There is no Hubbard U, and no spin unless the metal is a magnet, so the oxide's metal ions at the cut face may be poorly described.", "caution": "Some of these results are doubtful; see the notes after them.", "work_of_adhesion_J_per_m2": 2.06, "work_to_part_J_per_m2": 2.18, "work_to_part_before_sides_relax_J_per_m2": 4.7, "work_to_part_by_PET_MAD_J_per_m2": 1.04, "given_back_as_sides_relax_J_per_m2": {"film": 0.47, "ceramic": 2.05}, "contact_angle_degrees": 0, "metal_surface_energy_J_per_m2": 1.03, "ceramic_surface_energy_mean_of_both_faces_J_per_m2": 2.05, "first_layer_above_highest_ceramic_atom_angstrom": 1.27, "first_layer_to_nearest_ceramic_atom": {"Al–O": {"least_angstrom": 1.78, "mean_angstrom": 2.2, "film_atoms": 13, "film_atoms_near_the_least": 8, "near_means_within_angstrom": 0.35}, "Al–Mo": {"least_angstrom": 2.49, "mean_angstrom": 2.83, "film_atoms": 13, "film_atoms_near_the_least": 8, "near_means_within_angstrom": 0.35}}, "in_the_top_angstrom_of_a_cell_of_the_bare_face": "2 O", "area_angstrom2": 80.6, "film_principal_strains": [-0.0414, -0.0619], "angle_as_laid_between_film_shortest_in_plane_bond_and_face_shortest_repeat_degrees": 16.1, "k_mesh": [3, 3, 1], "crystals": ["MoO₂ is indexed in P21/c, with a = 5.522 Å, b = 4.864 Å, c = 5.625 Å, β = 120.2°, as DFT relaxed it. It started from the Materials Project's entry mp-559140, which PET-MAD relaxed first."], "structure_relaxed_by_PET_MAD": {"cell_angstrom": [[-0.076, -9.549, 0.0], [8.4, -4.774, 0.0], [0.0, 0.0, 30.626]], "elements": ["O", "O", "O", "O", "O", "O", "Mo", "Mo", "Mo", "Mo", "Mo", "Mo", "O", "O", "O", "O", "O", "O", "O", "O", "O", "O", "O", "O", "Mo", "Mo", "Mo", "Mo", "Mo", "Mo", "O", "O", "O", "O", "O", "O", "O", "O", "O", "O", "O", "O", "Mo", "Mo", "Mo", "Mo", "Mo", "Mo", "O", "O", "O", "O", "O", "O", "O", "O", "O", "O", "O", "O", "Mo", "Mo", "Mo", "Mo", "Mo", "Mo", "O", "O", "O", "O", "O", "O", "Al", "Al", "Al", "Al", "Al", "Al", "Al", "Al", "Al", "Al", "Al", "Al", "Al", "Al", "Al", "Al", "Al", "Al", "Al", "Al", "Al", "Al", "Al", "Al", "Al", "Al", "Al", "Al", "Al", "Al", "Al", "Al", "Al", "Al", "Al", "Al", "Al", "Al", "Al", "Al", "Al", "Al", "Al", "Al", "Al", "Al", "Al", "Al", "Al", "Al", "Al", "Al"], "positions_angstrom": [[4.262, -11.894, 5.5], [1.488, -7.12, 5.5], [7.113, -7.12, 5.5], [4.842, -9.082, 5.949], [2.067, -4.307, 5.949], [7.616, -13.856, 5.949], [0.717, -8.257, 6.766], [6.342, -8.257, 6.766], [3.568, -3.482, 6.766], [4.694, -10.72, 6.934], [1.92, -5.946, 6.934], [7.545, -5.946, 6.934], [0.892, -0.58, 7.657], [6.441, -10.129, 7.657], [3.667, -5.354, 7.657], [2.376, -7.668, 7.828], [8.002, -7.668, 7.828], [5.151, -12.443, 7.828], [2.436, -2.933, 8.226], [7.986, -12.482, 8.226], [5.211, -7.707, 8.226], [3.534, -10.074, 8.269], [0.76, -5.299, 8.269], [6.385, -5.299, 8.269], [1.974, -1.298, 9.26], [7.523, -10.847, 9.26], [4.749, -6.073, 9.26], [3.581, -8.239, 9.29], [0.807, -3.465, 9.29], [6.356, -13.014, 9.29], [1.909, -9.022, 10.223], [7.534, -9.022, 10.223], [4.76, -4.247, 10.223], [3.154, -6.62, 10.324], [0.379, -1.846, 10.324], [5.928, -11.395, 10.324], [3.203, -1.848, 10.665], [0.328, -6.628, 10.652], [5.944, -6.635, 10.658], [4.721, -9.017, 10.763], [1.968, -4.238, 10.739], [7.48, -13.791, 10.752], [0.754, -8.255, 11.664], [6.39, -8.264, 11.673], [3.654, -3.485, 11.667], [4.718, -10.839, 11.752], [1.915, -6.056, 11.714], [7.514, -6.057, 11.737], [0.77, -0.539, 12.703], [6.382, -10.082, 12.752], [3.585, -5.311, 12.719], [2.327, -7.682, 12.8], [7.953, -7.671, 12.836], [5.114, -12.451, 12.884], [2.441, -2.924, 13.125], [7.938, -12.446, 13.164], [5.18, -7.7, 13.176], [3.587, -10.097, 13.281], [0.817, -5.278, 13.203], [6.423, -5.295, 13.262], [1.927, -1.219, 13.997], [7.515, -10.771, 14.089], [4.682, -6.041, 14.048], [3.498, -8.215, 14.155], [0.83, -3.446, 14.092], [6.347, -12.988, 14.22], [1.849, -9.124, 15.177], [8.03, -9.199, 15.389], [5.231, -4.734, 15.452], [3.282, -6.663, 15.404], [1.594, -2.321, 15.598], [6.149, -11.29, 15.439], [7.995, -18.435, 17.2], [8.809, -20.872, 18.029], [9.575, -13.725, 16.853], [11.44, -21.308, 17.2], [10.08, -16.447, 17.417], [11.931, -14.46, 18.078], [5.523, -17.498, 17.974], [10.713, -18.938, 18.166], [12.696, -17.126, 18.24], [6.024, -10.694, 17.144], [13.486, -19.502, 17.217], [7.021, -13.152, 18.134], [7.606, -15.728, 18.031], [6.728, -18.677, 20.287], [7.417, -11.698, 20.433], [8.059, -14.274, 20.415], [10.023, -12.44, 20.347], [8.697, -16.844, 20.3], [10.625, -15.002, 20.428], [12.525, -22.699, 20.388], [9.281, -19.417, 20.438], [11.248, -17.565, 20.491], [13.239, -15.707, 20.453], [11.901, -20.152, 20.389], [5.452, -13.544, 20.461], [6.088, -16.107, 20.39], [5.278, -9.48, 22.823], [5.907, -12.051, 22.823], [6.535, -14.622, 22.823], [8.497, -12.785, 22.823], [7.164, -17.192, 22.823], [9.126, -15.356, 22.823], [11.087, -13.52, 22.823], [7.792, -19.763, 22.823], [9.754, -17.927, 22.823], [11.716, -16.091, 22.823], [10.383, -20.498, 22.823], [12.345, -18.662, 22.823], [12.973, -21.232, 22.823], [8.237, -18.294, 25.126], [8.865, -20.865, 25.126], [9.57, -13.887, 25.126], [11.456, -21.6, 25.126], [10.199, -16.458, 25.126], [12.16, -14.622, 25.126], [5.646, -17.56, 25.126], [10.827, -19.029, 25.126], [12.789, -17.192, 25.126], [6.351, -10.582, 25.126], [13.418, -19.763, 25.126], [6.98, -13.153, 25.126], [7.608, -15.723, 25.126]]}, "structure_relaxed_by_DFT": {"cell_angstrom": [[-0.076, -9.549, 0.0], [8.4, -4.774, 0.0], [0.0, 0.0, 30.626]], "elements": ["O", "O", "O", "O", "O", "O", "Mo", "Mo", "Mo", "Mo", "Mo", "Mo", "O", "O", "O", "O", "O", "O", "O", "O", "O", "O", "O", "O", "Mo", "Mo", "Mo", "Mo", "Mo", "Mo", "O", "O", "O", "O", "O", "O", "O", "O", "O", "O", "O", "O", "Mo", "Mo", "Mo", "Mo", "Mo", "Mo", "O", "O", "O", "O", "O", "O", "O", "O", "O", "O", "O", "O", "Mo", "Mo", "Mo", "Mo", "Mo", "Mo", "O", "O", "O", "O", "O", "O", "Al", "Al", "Al", "Al", "Al", "Al", "Al", "Al", "Al", "Al", "Al", "Al", "Al", "Al", "Al", "Al", "Al", "Al", "Al", "Al", "Al", "Al", "Al", "Al", "Al", "Al", "Al", "Al", "Al", "Al", "Al", "Al", "Al", "Al", "Al", "Al", "Al", "Al", "Al", "Al", "Al", "Al", "Al", "Al", "Al", "Al", "Al", "Al", "Al", "Al", "Al", "Al"], "positions_angstrom": [[4.262, -11.894, 5.5], [1.488, -7.12, 5.5], [7.113, -7.12, 5.5], [4.842, -9.082, 5.949], [2.067, -4.307, 5.949], [7.616, -13.856, 5.949], [0.717, -8.257, 6.766], [6.342, -8.257, 6.766], [3.568, -3.482, 6.766], [4.694, -10.72, 6.934], [1.92, -5.946, 6.934], [7.545, -5.946, 6.934], [0.892, -0.58, 7.657], [6.441, -10.129, 7.657], [3.667, -5.354, 7.657], [2.376, -7.668, 7.828], [8.002, -7.668, 7.828], [5.151, -12.443, 7.828], [2.436, -2.933, 8.226], [7.986, -12.482, 8.226], [5.211, -7.707, 8.226], [3.534, -10.074, 8.269], [0.76, -5.299, 8.269], [6.385, -5.299, 8.269], [1.974, -1.298, 9.26], [7.523, -10.847, 9.26], [4.749, -6.073, 9.26], [3.581, -8.239, 9.29], [0.807, -3.465, 9.29], [6.356, -13.014, 9.29], [1.909, -9.022, 10.223], [7.534, -9.022, 10.223], [4.76, -4.247, 10.223], [3.154, -6.62, 10.324], [0.379, -1.846, 10.324], [5.928, -11.395, 10.324], [3.184, -1.831, 10.679], [0.324, -6.63, 10.666], [5.958, -6.608, 10.684], [4.718, -9.006, 10.76], [1.933, -4.245, 10.752], [7.481, -13.796, 10.752], [0.77, -8.28, 11.683], [6.424, -8.236, 11.658], [3.655, -3.487, 11.661], [4.706, -10.849, 11.729], [1.914, -6.07, 11.721], [7.564, -6.05, 11.78], [0.881, -0.558, 12.684], [6.327, -10.0, 12.784], [3.652, -5.318, 12.548], [2.362, -7.75, 12.687], [8.01, -7.723, 12.755], [5.213, -12.508, 12.68], [2.485, -2.969, 13.182], [8.033, -12.548, 13.18], [5.236, -7.728, 13.272], [3.729, -10.069, 13.403], [0.857, -5.336, 13.23], [6.48, -5.306, 13.266], [1.991, -1.344, 14.144], [7.748, -10.951, 14.336], [4.701, -5.936, 14.071], [3.479, -7.998, 14.28], [0.846, -3.495, 14.127], [6.355, -12.981, 14.212], [1.712, -8.938, 15.163], [7.203, -8.929, 15.065], [4.584, -4.092, 14.862], [2.846, -6.165, 14.904], [0.185, -1.762, 15.163], [5.754, -11.111, 15.083], [7.338, -17.103, 16.261], [8.122, -19.695, 16.791], [8.736, -12.755, 15.95], [10.632, -20.463, 16.601], [9.267, -15.314, 16.743], [11.363, -13.572, 16.722], [4.855, -16.546, 16.635], [10.011, -17.9, 16.822], [11.828, -16.049, 16.783], [5.494, -9.462, 14.324], [12.606, -18.58, 16.61], [6.145, -11.756, 16.739], [6.775, -14.393, 16.716], [5.917, -17.445, 18.971], [6.62, -10.442, 19.073], [7.262, -13.001, 19.085], [9.231, -11.203, 19.109], [7.837, -15.599, 19.07], [9.823, -13.767, 19.049], [11.726, -21.493, 19.042], [8.477, -18.159, 19.077], [10.438, -16.346, 19.132], [12.444, -14.508, 19.105], [11.105, -18.927, 19.125], [4.656, -12.294, 19.089], [5.275, -14.858, 19.052], [4.496, -8.258, 21.457], [5.125, -10.828, 21.457], [5.753, -13.399, 21.457], [7.715, -11.563, 21.457], [6.382, -15.97, 21.457], [8.344, -14.134, 21.457], [10.306, -12.297, 21.457], [7.011, -18.541, 21.457], [8.972, -16.705, 21.457], [10.934, -14.868, 21.457], [9.601, -19.275, 21.457], [11.563, -17.439, 21.457], [12.191, -20.01, 21.457], [7.455, -17.072, 23.76], [8.084, -19.643, 23.76], [8.788, -12.665, 23.76], [10.674, -20.377, 23.76], [9.417, -15.236, 23.76], [11.379, -13.399, 23.76], [4.865, -16.337, 23.76], [10.045, -17.806, 23.76], [12.007, -15.97, 23.76], [5.569, -9.359, 23.76], [12.636, -18.541, 23.76], [6.198, -11.93, 23.76], [6.826, -14.501, 23.76]]}, "work_of_adhesion_is_capped": "The calculated work to part is larger than the metal's own work of cohesion, so the work of adhesion is the latter. The work to part is the interface's, and a margin of under about 0.1 J/m² doesn't settle which would break first.", "notes_on_the_results": {"warnings": ["The first layer has been pulled out of shape. For 1 of its 13 Al, the nearest atom of the film's other layers is 4.93 Å away, against 2.77 Å as it was laid. Parting the film just behind that layer wasn't calculated.", "In every placing that PET-MAD tried, some atom left its layer, so this interface is not abrupt.", "By PET-MAD's energies of known phases, these two would react, by 1.23 eV an atom. This is their contact before any new phase has grown."]}, "run_times": ["search of a film's placings with PET-MAD (124 atoms): 150 s on 16 vCPUs (AMD EPYC).", "r²SCAN+rVV10 relaxation of a slab, 7 runs (52 to 124 atoms): 53 to 1,782 s each on 16 vCPUs (AMD EPYC, Intel Xeon)."]}